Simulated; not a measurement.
{"formula": "MnRh4Ga3", "space_group": "R-3m", "property": "electric field gradients and quadrupole couplings", "method": {"name": "r²SCAN", "program": "dft", "known_error": "In our tests on 74 crystals, none a known magnet or with a U, 83 quadrupole couplings lay typically 10% from the measured ones, but small ones can be far off, and in four salts with nearly degenerate d orbitals Fe's Mössbauer splittings were mostly 1.6 to 3 times too large."}, "notes": ["The gradients are for atoms at rest. Vzz is the tensor's principal value of largest size. A coupling is the size of eQVzz/h, for the isotope's tabulated quadrupole moment Q (Stone, IAEA, INDC(NDS)-0833, 2021). A site's number counts its element's sites in the structure's order.", "The gradients are those of the magnetic state, whose order, uneven filling of the orbitals or slight distortion can give a site a gradient or an asymmetry that the structure's symmetry forbids. Where it makes a site's atoms differ, the largest is given. An NQR line leaves out the hyperfine field of that order, which would split it.", "The remaining notes are on the crystal's structure and ground state.", "r²SCAN can give a metal moments that are too large, or that the real one lacks, and can choose the wrong order."], "caution": "Some of these results are doubtful; see the notes after them.", "structure": {"cell": {"a": 4.256, "c": 20.811}, "sites": [["Mn", "3a", 0, 0, 0], ["Rh", "6c", 0, 0, 0.1275], ["Rh", "6c", 0, 0, 0.378], ["Ga", "3b", 0, 0, 0.5], ["Ga", "6c", 0, 0, 0.2535]], "relaxed_in": "r²SCAN", "starting_structure": "a guess, made by putting other elements into another crystal's structure, and relaxing or resizing it with learned potentials"}, "values": {"sites": {"Mn": {"Vzz_1e21_V_per_m2": 0.02}, "Rh1": {"Vzz_1e21_V_per_m2": -0.63, "asymmetry": 0.0}, "Rh2": {"Vzz_1e21_V_per_m2": 1.54, "asymmetry": 0.0}, "Ga1": {"Vzz_1e21_V_per_m2": -1.02, "asymmetry": 0.0, "Vzz_axis": "along c (towards a neighbouring Rh)", "isotope": "69Ga", "quadrupole_coupling_size_MHz": 4.22, "highest_NQR_line_MHz": 2.11}, "Ga2": {"Vzz_1e21_V_per_m2": 0.62, "asymmetry": 0.0, "Vzz_axis": "along c (towards a neighbouring Rh)", "isotope": "69Ga", "quadrupole_coupling_size_MHz": 2.56, "highest_NQR_line_MHz": 1.28}}}, "ground_state": {"method": "r²SCAN", "program": "dft", "energy_above_hull_meV_per_atom": 0, "magnetic_order": "ferromagnetic"}, "notes_on_the_results": {"notes": ["By Löwdin's projections, Ga1's p orbital along the axis of Vzz holds 0.74 electrons, and the two across it 0.73 each on average; Ga2's p orbital along the axis of Vzz holds 0.77 electrons, and the two across it 0.78 each on average. These counts move charge from anions to cations, so they compare only between sites with like neighbours, and to about 0.03 electron. In our tests an imbalance of under 0.2 electron followed the gradient poorly.", "At Mn, Rh1 and Rh2, a coarser mesh of k-points may change the gradient by up to a quarter, or by 0.04 × 10²¹ V/m² where it is small.", "At Mn the asymmetry comes out as 0.00, and 55Mn's coupling and highest NQR line as 0.16 and 0.048 MHz. Only Vzz is given as a value, and it shows only that the gradient is near zero, since in a metal so small a one may be mostly the k-mesh's noise.", "The remaining notes are on the crystal's structure and ground state.", "Learned potentials relaxed some other structures of this formula and put them higher, and DFT didn't calculate them, so one may still be lower."]}, "run_times": {"this_property": ["r²SCAN single point with electric field gradients, 2 runs (8 atoms, spin-polarised): 38 s (1,728 k-points) and 69 s (4,000 k-points) on 16 vCPUs (AMD EPYC).", "r²SCAN single point (8 atoms, 864 k-points, spin-polarised): 78 s on 4 vCPUs (AMD EPYC).", "Together these used 34 vCPU-minutes."]}}